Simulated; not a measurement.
{"formula": "PdGeSe4", "space_group": "P2/m", "property": "dielectric response", "method": {"name": "r²SCAN perturbation theory for the field, and r²SCAN+rVV10 finite displacements for the vibrations, at 0 K", "program": "dft", "known_error": "In our tests against measurements, in r²SCAN, electronic permittivities were typically 5% off (81 crystals)."}, "notes": ["HSE06, or a U, can also open a gap in a crystal that is really a metal, and an insulator's response then doesn't apply to it."], "caution": "The crystal's structure or ground state is in some doubt; see the notes after the results.", "values": {"static_permittivity": null, "electronic_permittivity": null, "ionic_permittivity": null, "refractive_index": null, "principal_refractive_indices": null, "birefringence": null, "reflectance_below_the_gap": null, "electronic_polarisability_Å3_per_formula_unit": null, "static_permittivity_tensor": null, "electronic_permittivity_tensor": null, "born_charges_e": null, "infrared_active_frequencies_cm-1": null, "permittivity_that_each_adds": null, "other_optical_frequencies_cm-1": null, "highest_polar_longitudinal_frequency_cm-1": null}, "structure": {"cell": {"a": 6.262, "b": 3.628, "c": 6.294, "beta": 108.81}, "sites": [["Pd", "1a", 0, 0, 0], ["Ge", "1e", 0.5, 0.5, 0], ["Se", "2m", 0.2494, 0, 0.7573], ["Se", "2n", 0.2402, 0.5, 0.232]], "relaxed_in": "r²SCAN+rVV10", "starting_structure": "a calculated one from the Alexandria database"}, "ground_state": {"method": "r²SCAN+rVV10", "program": "dft", "energy_above_hull_meV_per_atom": 40, "magnetic_order": "none"}, "notes_on_the_results": {"notes": ["No permittivity is given. In r²SCAN+rVV10 the crystal has no gap, so it screens a steady field completely.", "The crystal has no gap in r²SCAN+rVV10, and a separate run found one of 0.22 eV in HSE06.", "The remaining notes are on the crystal's structure and ground state.", "The ground state's bands, in r²SCAN+rVV10, touch or overlap only slightly, and that functional can close a real gap."]}}